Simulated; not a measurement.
{"formula": "HfRu", "space_group": "Pm-3m", "property": "relaxed structure and ground state", "method": {"name": "B3LYP", "program": "dft", "in_general": "The crystal is relaxed with density functional theory in a plane-wave PAW code, using B3LYP, a hybrid functional that was fitted to molecules, with a fifth of exact exchange, with spin. DFT starts from a learned potential's guess (PET-MAD or PET-OMat) where that lies near the starting structure, and from the starting structure too where the guess goes far. A few collinear magnetic orders are tried wherever a moment survives, and the relaxation keeps the starting symmetry unless such an order lowers it. All this is at 0 K, for perfectly ordered crystals, without zero-point energy, spin–orbit coupling, a Hubbard U or long-range dispersion forces. Here r²SCAN relaxes each crystal first and searches its magnetic orders. B3LYP then relaxes it again on a coarser k-mesh, and its energy is corrected to the usual mesh by the change that r²SCAN shows between the two. In HSE06, where we tested it, that leaves an error of about 2 meV per atom in an insulator, and up to 20 in a metal. Where both functionals give a crystal no moments and a gap of over 0.15 eV, and r²SCAN shows that the coarser mesh displaces its structure, that is corrected in the same way."}, "notes": ["B3LYP began from r²SCAN's result, and ran on a coarser k-mesh. Its energy is corrected to the usual mesh by the change that r²SCAN shows between the two, which in a metal leaves it uncertain by 5 to 20 meV per atom."], "values": {"volume_Å3_per_atom": 17.38, "density_g_per_cm3": 13.36, "formation_energy_eV_per_atom": -1.043, "band_gap_eV": 0.0, "magnetic_order": "none"}, "structure": {"cell": {"a": 3.263}, "sites": [["Hf", "1a", 0, 0, 0], ["Ru", "1b", 0.5, 0.5, 0.5]], "relaxed_in": "B3LYP", "starting_structure": "a measured one from the Crystallography Open Database", "before_relaxation": {"space_group": "Pm-3m", "cell": {"a": 3.233}, "sites": [["Hf", "1a", 0, 0, 0], ["Ru", "1b", 0.5, 0.5, 0.5]]}}, "measured": ["Measured at an unlisted temperature: a = 3.233 Å (Moscow university chemistry bulletin 27, 96, 1972; COD 1538250). The relaxed volume is 2.8% larger."], "notes_on_the_results": {"notes": ["Relaxed HfRu: space group Pm-3m, 2 atoms in the primitive cell, 17.38 Å³ per atom, 13.36 g/cm³", "Neighbours: Hf has 8 Ru at 2.83 Å and 6 Hf at 3.26 Å. Ru has 8 Hf at 2.83 Å and 6 Ru at 3.26 Å.", "Formation energy: −1.043 eV per atom, from hcp Hf (space group P6_3/mmc) and hcp Ru (space group P6_3/mmc).", "Magnetism: no moments. No lower state with moments came from a search in r²SCAN, or from a start with high spins in B3LYP.", "r²SCAN had relaxed the crystal to 16.86 Å³ per atom.", "Band gap (B3LYP): none, so it is a metal."]}, "run_times": {"this_calculation": ["r²SCAN single point, 6 runs (2 atoms): from 4 s (1,458 k-points, light settings) to 6 s (6,912 k-points) on 4 vCPUs, summing to 29 s.", "r²SCAN relaxation, 2 runs (2 atoms): 7 s (2,916 k-points, 5 steps) and 8 s (6,912 k-points, 4 steps) on 4 vCPUs (AMD EPYC).", "B3LYP single point, 3 runs (2 atoms, 1,372 k-points): from 60 s to 76 s (spin-polarised) on 16 vCPUs (AMD EPYC), summing to 3.4 min.", "B3LYP relaxation (2 atoms, 1,372 k-points, 5 steps): 2.2 min on 16 vCPUs (AMD EPYC).", "Together these used 92 vCPU-minutes."]}}